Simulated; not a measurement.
{"formula": "YPd3Cu8", "space_group": "P3m1", "property": "orbital make-up of the electronic states", "method": {"name": "r²SCAN, with Löwdin's projections of the states", "program": "our DFT code", "known_error": "In our tests on 61 crystals, our DFT code and VASP agreed within 0.05 eV on a centre and 1 point on a share nine times in ten, but another choice of orbitals often changes a share by 10 to 60% of itself, and typically moves a centre by 0.1 eV, or by 0.3 for an early metal's d and 0.7 for a metal's p."}, "notes": ["Our DFT code projects the states on free atoms' orbitals, made orthogonal by Löwdin's method, and our own script averages over energy, so counts and shares are approximate.", "A shell's centre is the mean energy of the middle 80% of its filled states, over all its element's atoms, and its marks are the means around their 10% and 90% points. Its count includes its share of the bonds, so a formally empty shell has one too.", "Energies are from the Fermi level, and states are counted down to −12 eV, or −17 for Y 4d. A shell may have gaps between its marks, so its centre is a mean and needn't be a level. Weight in a distant band can pull a mark far out, and the centre too.", "Densities of states are of both spins, and are converged to about 5%, except beside narrow peaks and in dips. Those at the Fermi level are averaged over about 0.1 eV, so beside a steep edge they take in its tail.", "The d shell of Y is wide enough to take in part of the neighbours' states, so its weight in the filled states and at the Fermi level can be too high."], "caution": "Some of these results are doubtful; see the notes after them.", "structure": {"cell": {"a": 4.867, "c": 7.905}, "sites": [["Y", "1a", 0, 0, 0], ["Pd", "1a", 0, 0, 0.3755], ["Pd", "1b", "1/3", "2/3", 0.4989], ["Pd", "1b", "1/3", "2/3", 0.862], ["Cu", "1c", "2/3", "1/3", 0.4318], ["Cu", "1c", "2/3", "1/3", 0.9318], ["Cu", "3d", 0.4965, 0.5035, 0.1936], ["Cu", "3d", 0.8353, 0.1647, 0.6744]], "relaxed_in": "r²SCAN", "starting_structure": "a calculated one from the Alexandria database"}, "values": {"filled_shells": {"Y 4d": {"electrons_per_atom": 2.3, "centre_eV": -3.1, "lower_mark_eV": -5.5, "upper_mark_eV": -0.5}, "Pd 4d": {"electrons_per_atom": 9.4, "centre_eV": -2.65, "lower_mark_eV": -4.5, "upper_mark_eV": -1.2}, "Cu 3d": {"electrons_per_atom": 9.8, "centre_eV": -2.99, "lower_mark_eV": -4.4, "upper_mark_eV": -1.6}}, "states_at_the_fermi_level_per_eV_per_atom": 0.38, "mean_states_per_eV_per_atom_in_ranges_from_the_fermi_level": {"−1.5 to 0 eV": 0.71, "−0.3 to 0 eV": 0.37, "0 to 0.3 eV": 0.39, "0 to 1.5 eV": 0.34}, "shares_at_the_fermi_level_percent": {"Cu 3d": 19, "Pd 4d": 18, "Y 4d": 13, "the rest": 50}, "states_at_the_fermi_level_per_eV_per_atom_of_its_element": {"Y 4d": 0.61, "Pd 4d": 0.28, "Cu 3d": 0.11}}, "ground_state": {"method": "r²SCAN", "program": "our DFT code", "energy_above_hull_meV_per_atom": 93, "magnetic_order": "none"}, "notes_on_the_results": {"notes": ["Within 1.5 eV of the Fermi level the density of states, per eV and atom and averaged over about 0.1 eV, is highest (2.41) at the lower end of that range. Within 1.5 eV of the Fermi level it is lowest (0.27) at +0.75 eV.", "The rest of the states lies in shells that aren't named, such as most elements' outer s, or in no orbital, as between the atoms. At the Fermi level it is so large that the named shells are a poor description. Most metals' empty p shells aren't projected on, so their neighbours' counts and shares take in part of that weight."]}, "run_times": {"this_property": ["Our DFT code, r²SCAN single point with density of states (12 atoms, 405 k-points, 2,304-point k-mesh for the density of states): 91 s on 16 vCPUs (Intel Xeon)."]}}